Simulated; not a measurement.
{"formula": "MgPd6Si4", "space_group": "P-6m2", "property": "electric field gradients and quadrupole couplings", "method": {"name": "r²SCAN", "program": "our DFT code", "known_error": "In our tests on 74 crystals, 83 quadrupole couplings of various elements lay typically 10% from the measured ones, and within 25% four times in five, though small ones can be far off."}, "notes": ["The gradients are for atoms at rest. Vzz is the tensor's principal value of largest size. A coupling is the size of eQVzz/h, for the isotope's tabulated quadrupole moment Q (Stone, IAEA, INDC(NDS)-0833, 2021). A site's number counts its element's sites in the structure's order."], "caution": "Some of these results are doubtful; see the notes after them.", "values": {"sites": {"Mg": {"Vzz_1e21_V_per_m2": -0.36, "asymmetry": 0.0, "Vzz_axis": "along c", "isotope": "25Mg", "quadrupole_coupling_size_MHz": 1.72, "highest_NQR_line_MHz": 0.515}, "Pd1": {"Vzz_1e21_V_per_m2": 2.41, "asymmetry": 0.02, "isotope": "105Pd", "quadrupole_coupling_size_MHz": 38.5, "highest_NQR_line_MHz": 11.6}, "Pd2": {"Vzz_1e21_V_per_m2": 4.01, "asymmetry": 0.1, "isotope": "105Pd", "quadrupole_coupling_size_MHz": 64.1, "highest_NQR_line_MHz": 19.2}, "Si1": {"Vzz_1e21_V_per_m2": -0.53, "asymmetry": 0.0}, "Si2": {"Vzz_1e21_V_per_m2": -3.55, "asymmetry": 0.21}}}, "structure": {"cell": {"a": 7.297, "c": 3.56}, "sites": [["Mg", "1a", 0, 0, 0], ["Pd", "3j", 0.5349, 0.4651, 0], ["Pd", "3k", 0.1933, 0.8067, 0.5], ["Si", "1c", "1/3", "2/3", 0], ["Si", "3k", 0.8142, 0.1858, 0.5]], "relaxed_in": "r²SCAN", "starting_structure": "a guess, made by putting other elements into another crystal's structure, and relaxing or resizing it with learned potentials"}, "ground_state": {"method": "r²SCAN", "program": "our DFT code", "energy_above_hull_meV_per_atom": 15, "magnetic_order": "none"}, "notes_on_the_results": {"notes": ["The gradient at Pd1 and Pd2 is what is left of large parts that cancel. In our repeats of gradients over 0.3 × 10²¹ V/m² that passed our other checks, our DFT code's and VASP's sizes differed by over a quarter at 3 of 36 sites of Pd and 12 of 55 of Pt.", "At Pd1, Pd2, Si1 and Si2, a coarser mesh of k-points may change the gradient by up to a quarter, or by 0.04 × 10²¹ V/m² where it is small."]}, "run_times": {"this_property": ["Our DFT code, r²SCAN single point with electric field gradients (11 atoms, 1,458 k-points): 17 s on 16 vCPUs (AMD EPYC).", "Our DFT code, r²SCAN single point with electric field gradients (11 atoms, 686 k-points): 24 s on 4 vCPUs (AMD EPYC).", "Together these used 6.1 vCPU-minutes."]}}